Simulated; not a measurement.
{"formula": "Hf3VS8", "space_group": "C2/m", "property": "magnetic ground state among collinear orders", "method": {"name": "r²SCAN+rVV10", "program": "dft", "known_error": "On metals of V to Ni other than oxides and halides in our tests, it told rightly whether a magnet has a net moment or is an antiferromagnet in 82 of 96, made strong magnets' net moments 14% too large on average, and gave moments to 13 of 22 that have no magnetic order. Its competing phases and elements may have used any of our builds. Put on one zero, their energies agreed within 0.13 meV per atom in nine of ten, but about one magnetic run in fifty ended in another state."}, "notes": ["The moments are spins alone, and a site's is that within a sphere whose radius is about 0.4 of its atom's shortest bond.", "A label such as S3 counts that element's sites, in the structure's order.", "The values with spin–orbit coupling rest on a further run, with no atom moved and the spins started along c. All the others leave it out.", "The polarisation is averaged over about 0.1 eV.", "In our tests, without rVV10, r²SCAN made most magnetic metals' net moments too large, a few by over half. A weak moment can be several times too large, and even a large one may not be real."], "caution": "Some of these results are doubtful; see the notes after them.", "values": {"magnetic_order": "ferromagnetic", "kind_of_order_is_decided_in_this_method": false, "net_moment_μB_per_formula_unit": 1.0, "magnetisation_T": 0.044, "site_moments_μB": {"V": 1.06, "S3": -0.03}, "spin_polarisation_at_fermi_level_percent": 95, "whole_band_gap_of_the_insulating_spin_eV": 0.77, "with_spin_orbit": {"sizes_of_spin_moments_μB": {"V": 1.1}, "net_spin_moment_μB_per_formula_unit": 1.01}, "without_it_on_the_same_k_points": {"sizes_of_spin_moments_μB": {"V": 1.09}, "net_spin_moment_μB_per_formula_unit": 1.0}, "list_of_orders": [{"order": "parallel spins", "energy_meV_per_magnetic_atom": 0}, {"order": "spins opposed in none of the V–V pairs at 7.12 Å, all at 7.24 Å and all at 7.27 Å", "energy_meV_per_magnetic_atom": 0.8}, {"order": "spins opposed in 2/3 of the V–V pairs at 7.12 Å, half at 7.24 Å and none at 7.27 Å", "energy_meV_per_magnetic_atom": 14.4}, {"order": "spins opposed in 2/3 of the V–V pairs at 7.12 Å, half at 7.24 Å and all at 7.27 Å", "energy_meV_per_magnetic_atom": 14.5}]}, "structure": {"cell": {"a": 12.325, "b": 7.121, "c": 7.266, "beta": 124.7}, "sites": [["Hf", "2a", 0, 0, 0], ["Hf", "4e", 0.25, 0.25, 0], ["V", "2b", 0, 0.5, 0], ["S", "4i", 0.2491, 0, 0.2451], ["S", "4i", 0.26, 0, 0.7616], ["S", "8j", 0.0001, 0.2606, 0.7636]], "relaxed_in": "r²SCAN+rVV10", "starting_structure": "a calculated one from the Alexandria database"}, "ground_state": {"method": "r²SCAN+rVV10", "program": "dft", "energy_above_hull_meV_per_atom": 67}, "notes_on_the_results": {"notes": ["By their coarse meshes of k-points, the list's energies can be several meV off.", "The crystal's structure is within 0.1 Å of space group R-3m.", "The magnetic order is undecided, since the lowest states are too close to rank with confidence. One of them has opposed spins and no net moment, and the values are for another.", "This is the lowest state found from 12 collinear starts. The list's distances and energies, per V, are from rougher runs with fewer k-points, on the structure relaxed from parallel spins. With the two compared states relaxed and with the full k-points, the best other state lies 0.9 meV per V higher. The list leaves out further states, from +14.6 up.", "It is a half-metal, with its gap in the minority spin.", "The ground state's bands, in r²SCAN+rVV10, touch or overlap only slightly, and that functional can close a real gap."]}}